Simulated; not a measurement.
{"formula": "Cs2NaYbI6", "space_group": "Fm-3m", "property": "plasma frequency and Fermi velocity", "method": {"name": "r²SCAN+rVV10", "program": "The DFT code and BoltzTraP2 26.3.1", "known_error": "In our tests on 28 metals, its plasma frequencies missed the measured ones by 13% in the median and were mostly too high, most of all in the magnets Fe and FeSn, at 1.7 and 2.6 times the measured."}, "notes": ["BoltzTraP2 interpolated the bands from 146 irreducible k-points. The sums over the Fermi surface are at 300 K, without spin–orbit coupling, averaged over magnetic domains. The plasma frequency is Drude's, unscreened. All electrons are taken to have one mean free path λ, which isn't calculated. Correlations that make electrons heavier are left out.", "These are the figures of the magnetic order that is given, and can change much with that order.", "The remaining notes are on the crystal's structure and ground state.", "r²SCAN binds trivalent Yb too weakly, by about 0.6 eV for each Yb atom beyond its usual error, and divalent YbCl₂ by 0.4, in our tests against measurement. It also puts Yb's filled 4f levels too high, which narrows the gap of a compound of divalent Yb or closes it.", "r²SCAN+rVV10 can give a metal moments that are too large, or that the real one lacks, and can choose the wrong order."], "caution": "The crystal's structure or ground state is in some doubt; see the notes after the results.", "values": {"plasma_frequency_eV": 0.61, "rms_fermi_velocity_1e5_m_per_s": 1.0, "resistivity_times_mean_free_path_1e-16_ohm_m2": 148, "spin_polarisation_of_current_percent": -64}, "structure": {"cell": {"a": 12.057}, "sites": [["Cs", "8c", 0.25, 0.25, 0.25], ["Na", "4a", 0, 0, 0], ["Yb", "4b", 0.5, 0.5, 0.5], ["I", "24e", 0.2532, 0, 0]], "relaxed_in": "r²SCAN+rVV10", "starting_structure": "a guess, made by putting other elements into another crystal's structure, and relaxing or resizing it with learned potentials"}, "ground_state": {"method": "r²SCAN+rVV10", "program": "dft", "energy_above_hull_meV_per_atom": 15, "magnetic_order": "ferromagnetic", "kind_of_order_is_decided_in_this_method": false}, "notes_on_the_results": {"notes": ["The mean plasma frequency is 0.26 eV for the majority spin and 0.55 eV for the minority spin, which add in squares. In these sums the two spins have 0.10 and 0.52 states per eV and atom, with root-mean-square velocities of 1.08 and 0.98 × 10⁵ m/s. With one relaxation time, the current's spin polarisation is 64%, in favour of the minority spin.", "The remaining notes are on the crystal's structure and ground state.", "The magnetic order is undecided, since the lowest states are too close to rank with confidence. The spins lie 8.5 Å or more apart and hardly couple, so they would be paramagnetic at all but the lowest temperatures.", "A distortion to a lower symmetry strains the crystal by up to 1.2%, which is averaged out in the structure that is given.", "With an open 4f shell on Yb, the crystal may really have a gap: in our tests r²SCAN left none in NaYbS₂, to which HSE06 gave 2.2 eV."]}, "run_times": {"this_property": ["r²SCAN+rVV10 single point with band energies, 5 runs (10 atoms, 6×6×6 k-mesh, spin-polarised): from 17 s (bands at 32 k-points) to 98 s (bands at 320 k-points) on 16 vCPUs, summing to 3.6 min.", "BoltzTraP2, band interpolation and Boltzmann transport, 3 runs (10 atoms, 13 bands): from 3 s (32 irreducible k-points) to 3 s (146 irreducible k-points) on 4 vCPUs (Intel Xeon), summing to 9 s.", "Together these used 59 vCPU-minutes."]}}